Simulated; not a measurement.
{"formula": "KYbW2O8", "space_group": "C2/c", "property": "relaxed structure and ground state", "method": {"name": "BEEF-vdW", "program": "VASP 6.6.1", "in_general": "The crystal is relaxed with density functional theory in VASP, a plane-wave PAW code, using BEEF-vdW, a nonlocal van der Waals functional that was trained on molecules, solids and surfaces, with spin. DFT starts from a learned potential's guess (PET-MAD or PET-OMat) where that lies near the starting structure, and from the starting structure too where the guess goes far. A few collinear magnetic orders are tried wherever a moment survives, and the relaxation keeps the starting symmetry unless such an order lowers it. All this is at 0 K, for perfectly ordered crystals, without zero-point energy, spin–orbit coupling or a Hubbard U. VASP gives the energies, forces and stresses, and our own optimiser moves the atoms and the cell, with the stress corrected for the finite cutoff.", "caveats": ["The ground state's runs didn't search the filling of the open d or f shell, so a state of lower energy, perhaps with a gap, may have been missed."]}, "notes": ["Yb's 4f electrons are in the valence. Functionals often place such levels poorly, and we haven't tested BEEF-vdW on them."], "caution": "Some of these results are doubtful; see the notes after them.", "structure": {"cell": {"a": 10.915, "b": 10.458, "c": 7.741, "beta": 131.37}, "sites": [["K", "4e", 0, 0.1989, 0.25], ["Yb", "4e", 0, 0.7739, 0.25], ["W", "8f", 0.1952, 0.5035, 0.7362], ["O", "8f", 0.0214, 0.3925, 0.9649], ["O", "8f", 0.1324, 0.0854, 0.6958], ["O", "8f", 0.1907, 0.4214, 0.4389], ["O", "8f", 0.219, 0.1524, 0.1226]], "relaxed_in": "BEEF-vdW", "starting_structure": "a calculated one from the Materials Project", "before_relaxation": {"space_group": "C2/c", "cell": {"a": 11.215, "b": 10.847, "c": 7.488, "beta": 131.01}, "sites": [["K", "4e", 0, 0.2136, 0.25], ["Yb", "4e", 0, 0.7749, 0.25], ["W", "8f", 0.1947, 0.4967, 0.7015], ["O", "8f", 0.01, 0.3902, 0.961], ["O", "8f", 0.1493, 0.1068, 0.7021], ["O", "8f", 0.1848, 0.4412, 0.4371], ["O", "8f", 0.1944, 0.1422, 0.1247]]}}, "values": {"volume_Å3_per_atom": 13.81, "density_g_per_cm3": 7.09, "formation_energy_eV_per_atom": -2.416, "band_gap_eV": 0.0, "magnetic_order": "ferromagnetic", "net_spin_moment_μB_per_formula_unit": 1.0, "largest_atomic_spin_moment_μB": 0.78}, "notes_on_the_results": {"notes": ["Relaxed KYbW₂O₈: space group C2/c, 24 atoms in the primitive cell, 13.81 Å³ per atom, 7.09 g/cm³", "Neighbours: K has 12 O at 2.80 to 3.45 Å [2 more O at 3.97 Å]. Yb has 8 O (6 at 2.29 to 2.35 and 2 at 2.83 Å). W has 6 O (5 at 1.78 to 2.12 and 1 at 2.43 Å) [WO₆ octahedron, uneven bonds, angles 73 to 103°]. O1 has 2 W at 1.98 and 2.12 Å, 1 Yb at 2.31 Å and 1 K at 3.12 Å. O2 has 1 W at 1.80 Å, 1 Yb at 2.29 Å and 2 K at 2.97 and 3.45 Å. O3 has 2 W at 1.78 and 2.43 Å (133° apart) and 2 K at 2.80 and 2.83 Å. O4 has 1 W at 1.84 Å, 2 Yb at 2.35 and 2.83 Å and 1 K at 3.17 Å. The shortest W–W distance is 3.31 Å, Yb–W 3.64 Å, K–W 3.68 Å and K–Yb 3.88 Å.", "DFT ends in this structure both from the starting structure and from a learned potential's guess.", "Formation energy: −2.416 eV per atom, from bcc K (space group Im-3m), fcc Yb (space group Fm-3m), bcc W (space group Im-3m) and O₂ molecules.", "Magnetism: undecided, since the lowest states are too close to rank with confidence. One has opposed spins and no net moment, and the results here are for another, which is ferromagnetic, with a net moment of 1.00 μB per formula unit (μ₀M = 0.070 T). The moments within atomic spheres, whose radii are about 0.4 of each atom's shortest bond and so grow with it, are Yb 0.78, O4 0.05 μB.", "This is the lowest state found from eight collinear starts. On the structure relaxed from parallel spins, rougher runs with fewer k-points give the states these energies in meV per Yb, by the share of Yb–Yb pairs that are opposed: half at 4.13 Å and half at 6.11 Å, −8.9; parallel, 0; all at 4.13 Å and all at 6.11 Å, +3.4; none at 4.13 Å and half at 6.11 Å, +7.3. With the full k-points, the best other state lies 3.2 meV per Yb higher. The list leaves out further states, from +29 up.", "Band gap (BEEF-vdW): none, or under 0.05 eV. Its Fermi level lies about 0.2 eV below a gap of about 3.4 eV, with 2 holes between them for every 24 atoms. The density of states at the Fermi level, averaged over about 0.1 eV, is 0.43 per eV per atom. Its spin polarisation is 100%, in favour of the minority spin. It is a half-metal: the majority spin has a gap of 3.82 eV, with the Fermi level 0.20 eV above the gap's lower edge."]}, "run_times": {"this_calculation": ["The learned potential PET-MAD, first guess at the structure, which DFT may not use (24 atoms): 14 s on 4 vCPUs (AMD EPYC).", "VASP, BEEF-vdW single point, 16 runs: from 9.0 min (24 atoms, 48 k-points, light settings) to 7.1 h (48 atoms, 24 k-points, spin-polarised, light settings) on 32 vCPUs, summing to 33 h.", "The learned potential PET-OMat, finite-difference Hessian to precondition DFT's relaxation, 5 runs: from 9 s (24 atoms) to 15 s (48 atoms) on 4 vCPUs, summing to 60 s.", "VASP, BEEF-vdW relaxation, 4 runs (24 atoms, spin-polarised): from 2.0 h (60 k-points, 7 steps) to 5.8 h (60 k-points, 10 steps) on 32 vCPUs, summing to 15 h.", "VASP, BEEF-vdW relaxation, unfinished (48 atoms, 32 k-points, spin-polarised): 5.0 h on 32 vCPUs (AMD EPYC).", "VASP, BEEF-vdW single point with band energies (24 atoms, 144 k-points, bands at 163 k-points, spin-polarised): 4.0 h on 32 vCPUs (AMD EPYC).", "Together these used 1823 vCPU-hours."]}}